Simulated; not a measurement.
{"what": "The passage of one Al atom through monolayer 1H-WSe₂ with no defect, at 6% biaxial tension.", "series": ["Metals through monolayer 1H-WSe₂ with no defect, at 6% biaxial tension (the metal changes)", "Al through monolayer 1H-WSe₂ with no defect, under biaxial tension (the strain changes)"], "method": "Plane-wave PAW DFT in our DFT code, with a smooth cutoff about 450 eV, Gaussian smearing of 0.01 eV, a dipole correction and a search for lower electronic states at each minimum and top. Structures, and every value that names no other method, are from r²SCAN+rVV10 on Γ alone, at its own lattice constant. The values of HSE06+rVV10, rev-vdW-DF2, RPBE are single points at those structures, and not their own minima or saddles. HSE06's rVV10 has our DFT code's own fitted damping. RPBE has no dispersion. Each value under energies includes the change that r²SCAN+rVV10 gave on a Γ-centred 3×3 k-mesh. The periodic cell is neutral, with one guest, and the sheet free-standing, with no substrate, metal film or field. Energies are static, with no zero-point or thermal terms, and with collinear spin and no spin–orbit coupling.", "search": "The learned potential PET-MAD-S 1.6 proposed the structures: it dropped the atom on up to ten spots of each face (or of one, where they're alike) and put it at 16 random places in the sheet, all within 2.6 Å of the cell's middle, and relaxed 5 ways through, of which 2 had their minima relaxed in DFT. The minima and tops given here were then relaxed in r²SCAN+rVV10, with every atom free and the cell fixed, the tops by a climbing elastic band. The atom was also dropped on any of the usual sites that those lacked in r²SCAN+rVV10 itself. The path is the lowest over all those hops, which may be joined through copies by symmetry. Hops that looked far lower than the highest weren't climbed. No search was made for a path on which one of the sheet's atoms goes on in the guest's place, so a lower route may exist.", "lab_check": "The barriers are unchecked, as we found no measured one for a metal's passage through a known opening. Against related measurements, mostly on supported sheets or bulk crystals, r²SCAN+rVV10 missed two of our marks. Taking a top under the free atom's energy plus 0.3 eV as passable, it gave 4 of 5 reported outcomes (3 of them inferred with DFT's help), but not the only one that was blocked, Au at bilayer silica. For K on graphene it gave a binding 46% (0.46 eV) stronger, and a height just over 7% lower, than those on graphite, against marks of 25% and 7%. It met our marks on 6 bond lengths in graphene's holes (1.2% off on average; 4 are EXAFS fits of N-doped carbon powders) and on adatoms' sites and magnetism (5 of 6 right, but not Co's site).", "known_errors": "The search can miss a lower path or minimum. A second one, with other random starts and twice the effort, moved 5 of 58 random cases' barriers by over 0.1 eV: one down by 0.4 eV (53%), and four up by 8 to 14%. Another learned potential led DFT to a barrier over 0.1 eV lower in 2 of 27 (by 4 to 5%), and to such a deeper minimum in 1 of 28 (by 7% of its binding). Cells about twice as large moved 10 barriers by 0.05 eV on average (1.5% of their mean, but 45% of the smallest), and their binding energies by up to 7%, though the cases that depend most on the k-mesh weren't among them. In 4 cases VASP, on the same structures, differed by up to 0.02 eV in the barrier (at most 8%) and up to 0.13 eV in the binding energy (29% of that one).", "definitions": "A minimum counts if the guest has pulled none of the sheet's atoms from its place, or else only where no other was found. A landing is the lowest such one that an atom dropped from that side relaxed into, which can lie within the sheet, or at which the proposed paths stopped at over 2.2 Å from the middle on that side, if the way from there has the same top. A barrier is the path's top over that landing, so it leaves out the energy to get away again afterwards. The binding energy is the free atom's and the empty sheet's, less that of the deepest minimum that counts, which needn't lie on the path. A height is over the sheet's middle plane, as that lies about the atom. The solid metal is fcc Al.", "empty_sheet": {"cell": "W27Se54", "unstrained_lattice_constant_A": 3.299, "faces_are_alike": true, "widest_straight_channel_radius_to_the_nuclei_A": 2.02, "cell_moment_muB": {"r²SCAN+rVV10": 0.0, "HSE06+rVV10": 0.0, "rev-vdW-DF2": 0.0, "RPBE": 0.0}, "highest_filled_and_lowest_empty_level_from_the_upper_vacuum_eV": {"r²SCAN+rVV10": [-5.33, -4.56], "HSE06+rVV10": [-5.57, -4.47]}}, "free_atom_moment_muB": {"r²SCAN+rVV10": 1.0, "HSE06+rVV10": 1.0, "rev-vdW-DF2": 1.0, "RPBE": 1.0}, "outcome": "A trap lies on the path, out of which the atom has to climb about 2.2 eV in r²SCAN+rVV10, more than the barrier from above. In its deepest minimum the guest has taken the site of one W, which it has pushed 1.7 Å away. That minimum still counts, as that atom keeps at least half of its bonds.", "energies": {"barrier_from_above_eV": {"r²SCAN+rVV10": 1.23, "HSE06+rVV10": 1.35, "rev-vdW-DF2": 1.36, "RPBE": 1.32}, "binding_energy_eV": {"r²SCAN+rVV10": 2.78, "HSE06+rVV10": 3.31, "rev-vdW-DF2": 2.15, "RPBE": 1.63}, "top_over_the_free_atom_eV": {"r²SCAN+rVV10": -0.58, "HSE06+rVV10": -0.62, "rev-vdW-DF2": -0.35, "RPBE": 0.11}, "top_over_the_deepest_minimum_eV": {"r²SCAN+rVV10": 2.2, "HSE06+rVV10": 2.68, "rev-vdW-DF2": 1.8, "RPBE": 1.73}, "deepest_minimum_over_the_solid_metal_eV": {"r²SCAN+rVV10": 0.95}, "top_over_the_solid_metal_eV": {"r²SCAN+rVV10": 3.15}}, "landing_from_above": {"height_A": 3.33, "nearest_neighbours_A": {"Se": [2.72, 2.72, 2.72], "W": [3.32]}, "guest_hirshfeld_moment_muB": 0.01, "guest_bader_charge_e": 0.87, "largest_move_of_a_sheet_atom_A": 0.06, "cell_moment_muB": {"r²SCAN+rVV10": 1.0, "HSE06+rVV10": 1.0, "rev-vdW-DF2": 1.0, "RPBE": 1.0}, "about_the_moments": "On the finer k-mesh r²SCAN+rVV10 gives the cell 0.56 μB, so these moments, and the splitting of any levels, come partly from the coarser one.", "highest_filled_and_lowest_empty_level_from_the_upper_vacuum_eV": {"r²SCAN+rVV10": [-4.54, -4.44], "HSE06+rVV10": [-4.64, -4.35]}}, "deepest_minimum": {"height_A": -0.0, "nearest_neighbours_A": {"Se": [2.41, 2.41], "W": [2.53, 2.8]}, "guest_hirshfeld_moment_muB": 0.01, "guest_bader_charge_e": 1.91, "sheet_bonds_opened": ["Se–W from 2.58 to 4.43 Å", "Se–W from 2.58 to 4.43 Å"], "sheet_bonds_made": ["Se–W from 4.34 to 2.69 Å", "Se–W from 4.34 to 2.69 Å"], "largest_move_of_a_sheet_atom_A": 1.72, "cell_moment_muB": {"r²SCAN+rVV10": 1.0, "HSE06+rVV10": 1.0, "rev-vdW-DF2": 1.0, "RPBE": 1.0}, "highest_filled_and_lowest_empty_level_from_the_upper_vacuum_eV": {"r²SCAN+rVV10": [-5.33, -4.78], "HSE06+rVV10": [-5.59, -4.63]}}, "top_of_the_path": {"height_A": 2.58, "nearest_neighbours_A": {"Se": [2.41, 2.52, 2.52], "W": [2.78]}, "guest_hirshfeld_moment_muB": 0.44, "guest_bader_charge_e": 1.45, "sheet_bonds_opened": ["Se–W from 2.58 to 3.53 Å"], "largest_move_of_a_sheet_atom_A": 0.7, "cell_moment_muB": {"r²SCAN+rVV10": 1.0, "HSE06+rVV10": 1.0, "rev-vdW-DF2": 1.0, "RPBE": 1.0}, "highest_filled_and_lowest_empty_level_from_the_upper_vacuum_eV": {"r²SCAN+rVV10": [-4.67, -4.51], "HSE06+rVV10": [-4.92, -4.45]}, "energy_of_bending_the_sheet_alone_eV": 1.75}, "path": {"about": "From above to below, in r²SCAN+rVV10, without the finer mesh. Energies count from the landing from above, and the images' include the smearing's entropy.", "steps": [{"minimum_eV": 0.0, "height_A": 3.33, "nearest_neighbours_A": {"Se": [2.72, 2.72, 2.72], "W": [3.32]}}, {"hop": "climbed", "images_height_A": [3.33, 2.58, 2.01, 1.31, 1.0, 0.75, 0.45, -0.0], "images_eV": [0.0, 1.35, 1.24, 1.11, 0.73, 0.76, -0.33, -0.88], "images_cell_moment_muB": [1.0, 1.0, 1.0, 1.0, 1.0, 1.0, 1.0, 1.0]}, {"minimum_eV": -0.88, "height_A": -0.0, "nearest_neighbours_A": {"Se": [2.41, 2.41], "W": [2.53, 2.8]}}, {"hop": "a copy of another by symmetry", "images_height_A": [0.0, -0.45, -0.75, -1.0, -1.31, -2.01, -2.58, -3.33], "images_eV": [-0.88, -0.33, 0.76, 0.73, 1.11, 1.24, 1.35, 0.0], "images_cell_moment_muB": [1.0, 1.0, 1.0, 1.0, 1.0, 1.0, 1.0, 1.0]}, {"minimum_eV": 0.0, "height_A": -3.33, "nearest_neighbours_A": {"Se": [2.72, 2.72, 2.72], "W": [3.32]}}], "higher_paths_tops_eV": [2.04]}, "structures": {"about": "Cartesian positions in Å, from r²SCAN+rVV10, of the guest and of 24 of the sheet's atoms about its way.", "cell": [[15.737, 9.086, 0.0], [-15.737, 9.086, 0.0], [0.0, 0.0, 17.0]], "empty": ["W 5.25 -1.01 0.00", "W 3.50 2.02 0.00", "Se 5.25 1.01 1.60", "Se 5.25 1.01 -1.60", "W 0.00 2.02 0.00", "Se 1.75 1.01 1.60", "Se 1.75 1.01 -1.60", "Se 0.00 4.04 1.60", "Se 0.00 4.04 -1.60", "W 0.00 -4.04 0.00", "Se 1.75 -5.05 1.60", "Se 1.75 -5.05 -1.60", "W -1.75 -1.01 0.00", "Se 0.00 -2.02 1.60", "Se 0.00 -2.02 -1.60", "W 3.50 -4.04 0.00", "W 1.75 -1.01 0.00", "Se 3.50 -2.02 1.60", "Se 3.50 -2.02 -1.60", "Se -3.50 -2.02 1.60", "Se -3.50 -2.02 -1.60", "W -3.50 2.02 0.00", "Se -1.75 1.01 1.60", "Se -1.75 1.01 -1.60"], "landing_from_above": ["Al 1.75 -1.01 3.37", "W 5.27 -0.98 0.01", "W 3.53 2.03 0.01", "Se 5.28 1.03 1.61", "Se 5.26 1.02 -1.60", "W -0.03 2.03 0.01", "Se 1.75 1.07 1.61", "Se 1.75 1.00 -1.55", "Se -0.01 4.05 1.60", "Se -0.01 4.03 -1.60", "W 0.01 -4.07 0.01", "Se 1.75 -5.09 1.61", "Se 1.75 -5.06 -1.60", "W -1.78 -0.98 0.01", "Se -0.05 -2.05 1.61", "Se 0.00 -2.02 -1.55", "W 3.49 -4.07 0.01", "W 1.75 -1.01 0.05", "Se 3.55 -2.05 1.61", "Se 3.49 -2.02 -1.55", "Se -3.52 -2.01 1.60", "Se -3.50 -2.01 -1.60", "W -3.51 2.03 0.00", "Se -1.78 1.03 1.61", "Se -1.76 1.02 -1.60"], "deepest_minimum": ["Al 1.38 -1.86 0.00", "W 5.58 -1.26 0.00", "W 3.46 2.48 0.00", "Se 5.12 0.96 1.56", "Se 5.12 0.96 -1.57", "W -0.03 2.19 0.00", "Se 1.79 1.30 1.60", "Se 1.79 1.30 -1.60", "Se -0.01 4.16 1.61", "Se -0.01 4.16 -1.61", "W -0.12 -4.22 0.00", "Se 1.72 -5.11 1.61", "Se 1.72 -5.11 -1.61", "W -1.95 -1.13 0.00", "Se -0.32 -2.20 1.66", "Se -0.32 -2.20 -1.66", "W 3.50 -4.16 0.00", "W 3.22 -0.12 0.00", "Se 3.72 -2.11 1.61", "Se 3.72 -2.11 -1.62", "Se -3.65 -2.11 1.62", "Se -3.65 -2.11 -1.62", "W -3.49 1.98 0.00", "Se -1.72 0.97 1.57", "Se -1.72 0.97 -1.57"], "top_of_the_path": ["Al 1.51 -1.15 2.64", "W 5.32 -0.98 -0.04", "W 3.56 2.06 -0.04", "Se 5.30 1.04 1.57", "Se 5.28 1.03 -1.65", "W -0.03 2.05 0.02", "Se 1.78 1.12 1.59", "Se 1.76 1.12 -1.62", "Se 0.00 4.08 1.60", "Se -0.01 4.04 -1.60", "W -0.04 -4.12 0.11", "Se 1.76 -5.09 1.65", "Se 1.72 -5.03 -1.55", "W -1.84 -1.01 0.11", "Se -0.50 -2.31 1.99", "Se 0.04 -2.00 -1.36", "W 3.51 -4.08 0.02", "W 1.97 -0.88 -0.09", "Se 3.61 -2.05 1.59", "Se 3.59 -2.07 -1.62", "Se -3.63 -2.04 1.64", "Se -3.50 -2.01 -1.57", "W -3.50 2.02 0.02", "Se -1.78 1.04 1.65", "Se -1.75 0.97 -1.55"]}, "run_times": ["relaxation with r²SCAN+rVV10 in our DFT code (3 atoms): 8 s on 8 vCPUs (AMD EPYC).", "starting structures, relaxed by the learned potential PET-MAD-S 1.6 (81 atoms): 40 s on 4 vCPUs (AMD EPYC).", "r²SCAN+rVV10 relaxations in our DFT code, with searches for lower electronic states, 8 runs (81 to 82 atoms): 154 to 742 s each on 16 vCPUs (AMD EPYC, Intel Xeon).", "a search for resting places and paths, by the learned potential PET-MAD-S 1.6 (82 atoms): 693 s on 8 vCPUs (AMD EPYC).", "r²SCAN+rVV10 climbing elastic band in our DFT code, with a search for lower electronic states at its top, 2 runs (82 atoms): 2,991 to 3,052 s each on 16 vCPUs (AMD EPYC).", "single points in our DFT code, with searches for lower electronic states, by r²SCAN+rVV10, rev-vdW-DF2, RPBE, 5 runs (1 to 82 atoms): 148 to 1,685 s each on 16 vCPUs (AMD EPYC, Intel Xeon).", "HSE06+rVV10 single point in our DFT code, started from r²SCAN+rVV10's, with searches for lower electronic states, 3 runs (82 atoms): 5,237 to 8,401 s each on 16 vCPUs (Intel Xeon).", "single points in our DFT code, with searches for lower electronic states, by r²SCAN+rVV10 (81 atoms): 1,194 s on 16 vCPUs (Intel Xeon).", "HSE06+rVV10 single point in our DFT code, started from r²SCAN+rVV10's, with searches for lower electronic states, 2 runs (1 to 81 atoms): 21 to 50 s each on one H200.", "r²SCAN+rVV10 relaxation of the solid metal in our DFT code (1 atoms): 6 s on 8 vCPUs (AMD EPYC)."]}